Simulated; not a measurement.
{"formula": "ZrNi4Rh", "space_group": "F-43m", "property": "magnetic ordering temperature, exchange couplings and magnons", "method": {"name": "r²SCAN linear response, with a classical Monte Carlo", "program": "The DFT code and UppASD 6.0.2"}, "notes": ["The spins are turned slightly, with all the electrons free to relax, and the energy is mapped on E = −Σ J e·e over pairs of unit vectors, so a positive J favours parallel spins.", "The Curie–Weiss temperature is much rougher than an ordering temperature, and can have the wrong sign where couplings compete.", "A coupling's neighbours are the number of such pairs that an atom of its first site has, on average."], "caution": "Some of these results are doubtful; see the notes after them.", "values": {"curie_temperature_K": 251, "mean_field_temperature_K": 339, "curie_weiss_temperature_K": 339, "model_keeps_the_order": true, "magnon_bandwidth_meV": 618, "mean_spins_with_what_they_induce_μB": {"Ni": 0.39, "Rh": 0.42}, "chief_couplings": [{"pair": "Ni–Ni", "distance_Å": 2.34, "neighbours": 3, "J_meV": 14.5}, {"pair": "Ni–Ni", "distance_Å": 2.4, "neighbours": 3, "J_meV": 4.5}, {"pair": "Ni–Ni", "distance_Å": 4.11, "neighbours": 12, "J_meV": 0.21}, {"pair": "Ni–Ni", "distance_Å": 4.75, "neighbours": 6, "J_meV": -2.3}, {"pair": "Ni–Ni", "distance_Å": 4.75, "neighbours": 6, "J_meV": 0.1}, {"pair": "Ni–Ni", "distance_Å": 6.26, "neighbours": 12, "J_meV": 0.8}, {"pair": "Ni–Rh", "distance_Å": 2.78, "neighbours": 3, "J_meV": 6.0}, {"pair": "Ni–Rh", "distance_Å": 4.34, "neighbours": 1, "J_meV": 4.7}, {"pair": "Rh–Rh", "distance_Å": 6.71, "neighbours": 6, "J_meV": -1.5}]}, "structure": {"cell": {"a": 6.712}, "sites": [["Zr", "4a", 0, 0, 0], ["Ni", "16e", 0.6235, 0.6235, 0.6235], ["Rh", "4c", 0.25, 0.25, 0.25]], "relaxed_in": "r²SCAN", "starting_structure": "a calculated one from the Alexandria database"}, "ground_state": {"method": "r²SCAN", "program": "dft", "energy_above_hull_meV_per_atom": 0, "magnetic_order": "ferromagnetic"}, "notes_on_the_results": {"notes": ["In this calculation it is a metal. The moment on Zr (0.22 μB) counts as induced, and not as a spin. Induced moments are by Hirshfeld's partitioning.", "All of one atom's couplings add up to: Ni +86.6, Rh +91.8 meV. The model fades them out between 12 and 24 Å, and each sum is of the faded ones, though the chief couplings are given whole.", "In the model this order is stable against every small turn, so no spiral, canting or other order lies lower.", "Moments this small change their size as they turn, which the model leaves out, so the temperatures may be wrong by a factor of two or more.", "The magnons are from linear spin-wave theory without anisotropy, and the stiffness D of ħω = Dq² is 318 meV Å². That is an exchange stiffness A of 3.3 pJ/m. But the long waves depend too much on distant couplings for that to be given as a value. The higher magnons would be broadened by the electrons' spin flips. The model holds these small moments at a fixed size, so its magnons may be far off.", "The response is on a k-mesh of 1,331 points, with a smearing of 0.1 eV.", "A metal's distant couplings converge slowly. In our test on 142 metals of up to 16 atoms, by the force theorem, a k-mesh 1.5 times as fine, with the couplings faded out by 36 Å, changed the mean-field temperature by a median 1%. It changed those stiffnesses and magnon speeds that we would give as values by a median 3%, and one in ten by over 14%, and it reversed the order's stability against small turns in 9 of the metals.", "The remaining notes are on the crystal's structure and ground state.", "DFT often gives a metal weak moments that the real one lacks, so this one's may not be real.", "The ground state leaves out spin–orbit coupling, which is strong on Rh, and can change or remove the moments, and with them the order and any gap."]}, "run_times": {"this_property": ["r²SCAN single point (6 atoms, 6×6×6 k-mesh, spin-polarised, light settings): 6 s on 4 vCPUs (AMD EPYC).", "r²SCAN single point with exchange couplings (6 atoms, 11×11×11 k-mesh, spin-polarised): 7.2 min on 8 vCPUs (Intel Xeon).", "UppASD, classical Heisenberg Monte Carlo temperature scan with the model's ground state and spin waves (5 spins and 9,527 couplings per cell, supercells of some thousands of spins): 11 min on 4 vCPUs (AMD EPYC).", "Together these used 1.7 vCPU-hours."]}}